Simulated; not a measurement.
{"formula": "Sc2NiPt2Cu", "space_group": "Ibam", "property": "orbital make-up of the electronic states", "method": {"name": "r²SCAN, with Löwdin's projections of the states", "program": "our DFT code", "known_error": "In our tests on 61 crystals, our DFT code and VASP agreed within 0.05 eV on a centre and 1 point on a share nine times in ten, but another choice of orbitals often changes a share by 10 to 60% of itself, and typically moves a centre by 0.1 eV, or by 0.3 for an early metal's d and 0.7 for a metal's p."}, "notes": ["Our DFT code projects the states on free atoms' orbitals, made orthogonal by Löwdin's method, and our own script averages over energy, so counts and shares are approximate.", "A shell's centre is the mean energy of the middle 80% of its filled states, over all its element's atoms, and its marks are the means around their 10% and 90% points. Its count includes its share of the bonds, so a formally empty shell has one too.", "Energies are from the Fermi level, and states are counted down to −12 eV, or −17 for Sc 3d. A shell may have gaps between its marks, so its centre is a mean and needn't be a level. Weight in a distant band can pull a mark far out, and the centre too.", "Densities of states are of both spins, and are converged to about 5%, except beside narrow peaks and in dips. Those at the Fermi level are averaged over about 0.1 eV, so beside a steep edge they take in its tail.", "The rest of the states lies in shells that aren't named, such as most elements' outer s, or in no orbital, as between the atoms. Most metals' empty p shells aren't projected on, so their neighbours' counts and shares take in part of that weight.", "The d shell of Sc is wide enough to take in part of the neighbours' states, so its weight in the filled states and at the Fermi level can be too high.", "These states are calculated without spin–orbit coupling, which would split Pt 5d."], "values": {"filled_shells": {"Sc 3d": {"electrons_per_atom": 1.8, "centre_eV": -2.5, "lower_mark_eV": -4.9, "upper_mark_eV": -0.5}, "Ni 3d": {"electrons_per_atom": 8.9, "centre_eV": -1.29, "lower_mark_eV": -3.7, "upper_mark_eV": -0.5}, "Pt 5d": {"electrons_per_atom": 9.1, "centre_eV": -3.76, "lower_mark_eV": -4.8, "upper_mark_eV": -1.8}, "Cu 3d": {"electrons_per_atom": 9.8, "centre_eV": -2.88, "lower_mark_eV": -4.5, "upper_mark_eV": -1.8}}, "states_at_the_fermi_level_per_eV_per_atom": 0.45, "mean_states_per_eV_per_atom_in_ranges_from_the_fermi_level": {"−1.5 to 0 eV": 1.21, "−0.3 to 0 eV": 0.43, "0 to 0.3 eV": 0.35, "0 to 1.5 eV": 0.55}, "shares_at_the_fermi_level_percent": {"Sc 3d": 31, "Ni 3d": 21, "Pt 5d": 8, "Cu 3d": 2, "the rest": 39}, "states_at_the_fermi_level_per_eV_per_atom_of_its_element": {"Sc 3d": 0.42, "Ni 3d": 0.56, "Pt 5d": 0.1, "Cu 3d": 0.049}}, "structure": {"cell": {"a": 5.345, "b": 13.662, "c": 5.348}, "sites": [["Sc", "8j", 0.2453, 0.328, 0], ["Ni", "4a", 0, 0, 0.25], ["Pt", "8j", 0.2458, 0.1281, 0], ["Cu", "4b", 0.5, 0, 0.25]], "relaxed_in": "r²SCAN", "starting_structure": "a calculated one from the Alexandria database"}, "ground_state": {"method": "r²SCAN", "program": "our DFT code", "energy_above_hull_meV_per_atom": 59, "magnetic_order": "none"}, "notes_on_the_results": {"notes": ["Within 1.5 eV of the Fermi level the density of states, per eV and atom and averaged over about 0.1 eV, is highest (2.13) at −1.15 eV. It stays above half of that from −1.33 to −0.48 eV. Within 1.5 eV of the Fermi level it is lowest (0.30) at +0.25 eV."]}, "run_times": {"this_property": ["Our DFT code, r²SCAN single point with density of states (12 atoms, 7×7×7 k-mesh, 13×13×13 k-mesh for the density of states): 70 s on 16 vCPUs (Intel Xeon)."]}}